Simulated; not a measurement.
{"formula": "CuSCN", "space_group": "P6_3mc", "property": "surface energy and band edges", "of": {"face": "(1 0 -1 0)", "termination": "CuSCN, with CuSCN at 1.09 Å beneath it as cut"}, "method": {"name": "r²SCAN on a slab, with HSE06 for the band edges that are marked so", "program": "dft", "known_error": "In our tests on ten faces, ionisation energies were on average 0.4 eV off in HSE06 and 0.8 in r²SCAN, and up to 1.1 and 1.7 too low (MgO), and seven faces' affinities 0.3 and 0.4 eV off on average, and up to 0.9 and 1.2; the surface energy is untested."}, "notes": ["The cut breaks 4.8 Cu–S (2.31 Å) bonds per nm², for the two new faces together.", "The slab is bare and stoichiometric. A learned potential (PET-OMat) chose its cut and starting positions, from which r²SCAN relaxed it, with its middle held. A reconstruction may have been missed.", "The remaining notes are on the crystal's structure and ground state.", "r²SCAN puts Cu's and Ag's filled d levels too high, so such a compound's gap is typically 0.6 to 1.1 eV too narrow, and can close."], "values": {"surface_energy_J_per_m2": 0.15, "ionisation_energy_eV": 4.89, "electron_affinity_eV": 2.72, "ionisation_energy_hse06_eV": 5.54, "electron_affinity_hse06_eV": 2.34, "gap_at_face_eV": 2.17, "tensile_surface_stress_averaged_over_directions_N_per_m": -0.6, "outer_atoms_move_out_from_slab_middle_A": {"Cu": -0.69, "C": -0.12, "N": -0.25, "S": 0.09}}, "measured": ["Measured on CuSCN (beta-CuSCN, P63mc): ionisation energy 5.72 eV (film, synchrotron photoelectron spectroscopy).", "Measured on CuCSN (P63mc): ionisation energy 5.67 eV (film, UPS)."], "structure": {"cell": {"a": 3.789, "c": 10.915}, "sites": [["Cu", "2b", "1/3", "2/3", 0], ["C", "2b", "1/3", "2/3", 0.2793], ["N", "2b", "1/3", "2/3", 0.1726], ["S", "2b", "1/3", "2/3", 0.4315]], "relaxed_in": "r²SCAN", "starting_structure": "a calculated one from the Materials Project", "slab": {"atoms": 48, "thickness_A": 19.7, "surface_cell": {"a": 3.79, "b": 10.91, "gamma": 90.0}}}, "ground_state": {"method": "r²SCAN", "program": "dft", "energy_above_hull_meV_per_atom": 286, "magnetic_order": "none"}, "run_times": {"this_property": ["The learned potential PET-OMat, first guess at the structure, which DFT may not use (8 atoms): 8 s on 4 vCPUs (Intel Xeon).", "The learned potential PET-OMat, screening and relaxations of candidate slabs, 3 runs (at most 128 atoms): from 85 s (1 face) to 6.7 min (13 faces) on 16 vCPUs (AMD EPYC), summing to 10 min.", "r²SCAN relaxation in a fixed cell, 3 runs (cell with vacuum, 5 steps): from 65 s (48 atoms, 6 k-points) to 1.7 min (32 atoms, 10 k-points) on 4 vCPUs, summing to 4.5 min.", "r²SCAN single point, 6 runs: from 9 s (8 atoms, 104 k-points) to 1.8 min (72 atoms, 4 k-points, cell with vacuum) on 4 vCPUs, summing to 3.8 min.", "r²SCAN relaxation in a fixed cell, 5 runs (cell with vacuum): from 32 s (72 atoms, 6 k-points, 3 steps) to 1.8 min (112 atoms, 4 k-points, 7 steps) on 16 vCPUs (AMD EPYC), summing to 5.6 min.", "r²SCAN single point, 7 runs (cell with vacuum): from 17 s (48 atoms, 12 k-points) to 40 s (112 atoms, 4 k-points) on 16 vCPUs (AMD EPYC), summing to 3.1 min.", "r²SCAN single point, 2 runs (cell with vacuum): 27 s (32 atoms, 8 k-points) and 33 s (48 atoms, 4 k-points) on 4 vCPUs (AMD EPYC).", "r²SCAN single point with band energies, 4 runs (cell with vacuum): from 66 s (48 atoms, 12 k-points, bands at 21 k-points) to 2.5 min (112 atoms, 4 k-points, bands at 12 k-points) on 16 vCPUs (AMD EPYC), summing to 7.5 min.", "r²SCAN single point with band energies, 2 runs (8 atoms, bands at 1 k-point): 7 s (108 k-points) and 7 s (72 k-points) on 4 vCPUs (AMD EPYC).", "HSE06 single point with band energies (8 atoms, 108 k-points, bands at 2 k-points): 17 s on 16 vCPUs (AMD EPYC).", "HSE06 single point, 4 runs (cell with vacuum): from 53 s (48 atoms, 4 k-points) to 3.6 min (72 atoms, 4 k-points) on 16 vCPUs (AMD EPYC), summing to 8.1 min.", "Together these used 9.9 vCPU-hours.", "These runs were for 4 cuts of its faces together."]}}